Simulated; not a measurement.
{"formula": "Ca2Ni3Sn", "space_group": "R-3m", "property": "relaxed structure and formation energy", "method": {"name": "r²SCAN", "program": "dft", "known_error": "On alloys and other crystals with few anions or none in our tests, it missed measured formation enthalpies by 0.05 eV per atom and volumes by 1.5% on average. Its competing phases and elements may have used any of our builds. Put on one zero, their energies agreed within 0.13 meV per atom in nine of ten, but about one magnetic run in fifty ended in another state."}, "notes": ["A learned potential took the relaxation's first steps, and DFT finished it. No distortion of lower symmetry was looked for, except any that an order of spins or orbitals brings, so the crystal may be unstable against one.", "The values with spin–orbit coupling rest on a further run, with no atom moved. All the others leave it out.", "The hull is built from a list of measured and predicted phases of these elements, in the same method. Most of those were relaxed by a learned potential and then loosely by DFT, which in a few left the potential's cell as it was.", "In our tests the cohesive energies of 22 transition metals missed by 0.4 eV per atom on average, and a compound carries its elements' errors in proportion.", "The states at the Fermi level are averaged over about 0.1 eV.", "The formation energy is relative to fcc Ca, ferromagnetic fcc Ni and grey Sn.", "Our list of phases has no other structure of this formula, so none was compared.", "r²SCAN puts grey tin, the reference for Sn, about 0.1 eV per atom too far below white tin, the metal (against the real difference in Mehl et al., arXiv:2010.07168). So a metal's formation energy can be about 0.1 eV too high for each Sn atom, as our fit to measured intermetallics also finds, with a wide scatter. That changes its energy above the hull only where elemental Sn is a competing phase."], "values": {"formation_energy_eV_per_atom": -0.247, "energy_above_hull_meV_per_atom": 136, "cohesive_energy_eV_per_atom": 3.81, "band_gap_eV": 0.0, "states_at_fermi_level_per_eV_per_atom": 0.57, "unenhanced_sommerfeld_coefficient_mJ_per_K2_per_mol_of_atoms": 1.35, "density_g_per_cm3": 5.9, "volume_Å3_per_atom": 17.6, "magnetic_order": "none", "formation_energy_with_spin_orbit_eV_per_atom": -0.247, "band_gap_with_spin_orbit_eV": 0.0, "states_at_fermi_level_with_spin_orbit_per_eV_per_atom": 0.58, "dimensions_of_bonding": 3, "is_polar": false, "nearest_neighbours_Å": {"Ni–Sn": 2.61, "Ca–Ni": 3.06}, "neighbours": {"Ca": "9 Ni (3 at 3.06 and 6 at 3.11 Å), 4 Ca (1 at 3.10 and 3 at 3.30 Å) and 3 Sn at 3.16 Å", "Ni": "2 Sn at 2.61 Å, 4 Ni at 2.70 Å and 6 Ca (2 at 3.06 and 4 at 3.11 Å)", "Sn": "6 Ni at 2.61 Å and 6 Ca at 3.16 Å [icosahedron]"}, "lowest_mixture_of_other_formulas": [{"formula": "Ca2Sn", "space_group": "Pnma", "share_of_atoms": 0.5, "formation_energy_eV_per_atom": -0.766, "structure_is_from": "the Materials Project"}, {"formula": "Ni", "share_of_atoms": 0.5}], "energy_above_that_mixture_meV_per_atom": 136}, "structure": {"cell": {"a": 5.401, "c": 12.542}, "sites": [["Ca", "6c", 0, 0, 0.3766], ["Ni", "9d", 0.5, 0, 0.5], ["Sn", "3a", 0, 0, 0]], "relaxed_in": "r²SCAN", "before_relaxation": {"source": "a calculated one from the Alexandria database", "space_group": "R-3m", "cell": {"a": 5.427, "c": 12.751}, "sites": [["Ca", "6c", 0, 0, 0.3769], ["Ni", "9d", 0.5, 0, 0.5], ["Sn", "3a", 0, 0, 0]]}}, "notes_on_the_results": {"notes": ["No lower state came from starting with parallel or opposed spins."]}, "run_times": {"relaxation_and_ground_state": ["The learned potential PET-OMat, first guess at the structure, which DFT may not use (6 atoms): 9 s on 4 vCPUs (AMD EPYC).", "r²SCAN single point, 10 runs: from 7 s (6 atoms, 7×7×7 k-mesh, light settings) to 24 s (6 atoms, 7×7×7 k-mesh, spin-polarised, light settings) on 4 vCPUs (AMD EPYC), summing to 2.1 min.", "r²SCAN single point, 3 runs (12 atoms, spin-polarised, light settings): from 13 s to 16 s (both of those: 200 k-points) on 16 vCPUs (AMD EPYC), summing to 43 s.", "r²SCAN relaxation (6 atoms, 7×7×7 k-mesh, 5 steps): 13 s on 4 vCPUs (AMD EPYC).", "r²SCAN single point with band energies (6 atoms, 484 k-points, bands at 247 k-points): 20 s on 4 vCPUs (AMD EPYC).", "r²SCAN single point with density of states (6 atoms, 243 k-points, 1,944-point k-mesh for the density of states): 16 s on 4 vCPUs (AMD EPYC).", "r²SCAN+SOC single point with density of states (6 atoms, 243 k-points, 1,944-point k-mesh for the density of states): 21 s on 16 vCPUs (AMD EPYC).", "Together these used 29 vCPU-minutes."]}}